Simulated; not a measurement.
{"formula": "NaPbB5O9", "space_group": "P2_1/c", "property": "point defect", "of": {"defect": "N on O's site", "site": ["O", "4e", 0.4309, 0.6264, 0.7312]}, "method": {"name": "DD-RSH-CAM supercell at one k-point, with the atoms held where r²SCAN left them after a search in PBEsol, and corrected for its size", "program": "VASP 6.6.1, with our DFT code for the band gap and the permittivities, and pydefect 0.10.1 for the correction", "known_error": "Four deep acceptors' levels were 0.4 to 1.2 eV deeper than measured."}, "notes": ["Only the nearest neighbours are listed, so longer bonds may be left out.", "The remaining notes are on the crystal's structure and ground state.", "The gap in r²SCAN is typically 20 to 30% too narrow, by our tests.", "With spin–orbit coupling a gap in r²SCAN is usually too narrow, so it needn't be nearer the real one than the gap without."], "caution": "Some of these results are doubtful; see the notes after them.", "structure": {"cell": {"a": 6.525, "b": 13.067, "c": 8.594, "beta": 104.74}, "sites": [["Na", "4e", 0.0351, 0.0886, 0.3704], ["Pb", "4e", 0.4107, 0.7112, 0.4442], ["B", "4e", 0.0449, 0.1516, 0.8535], ["B", "4e", 0.0806, 0.2455, 0.1178], ["B", "4e", 0.2934, 0.5516, 0.7538], ["B", "4e", 0.3349, 0.1129, 0.7257], ["B", "4e", 0.4105, 0.562, 0.1314], ["O", "4e", 0.0044, 0.6733, 0.4933], ["O", "4e", 0.0107, 0.7436, 0.7556], ["O", "4e", 0.0828, 0.5636, 0.7211], ["O", "4e", 0.2463, 0.1934, 0.6024], ["O", "4e", 0.267, 0.1287, 0.8706], ["O", "4e", 0.2722, 0.0139, 0.6492], ["O", "4e", 0.3334, 0.6526, 0.0731], ["O", "4e", 0.3715, 0.0426, 0.3181], ["O", "4e", 0.4309, 0.6264, 0.7312]], "relaxed_in": "r²SCAN", "starting_structure": "a measured one from the Crystallography Open Database"}, "values": {"host_band_gap_eV": 7.85, "stable_charges": [3, 2, 1, 0, -1], "transition_levels": [{"charges": "+3/+2", "above_valence_band_eV": 0.77, "below_conduction_band_eV": 7.08}, {"charges": "+2/+1", "above_valence_band_eV": 2.06, "below_conduction_band_eV": 5.79}, {"charges": "+1/0", "above_valence_band_eV": 2.09, "below_conduction_band_eV": 5.76}, {"charges": "0/-1", "above_valence_band_eV": 2.88, "below_conduction_band_eV": 4.97}]}, "ground_state": {"method": "r²SCAN", "program": "our DFT code", "energy_above_hull_meV_per_atom": 0, "magnetic_order": "none"}, "notes_on_the_results": {"notes": ["Charges from +3 to −1 were calculated, in a supercell of 128 atoms whose images lie 9.4 Å apart. There, at one mean-value k-point, away from Γ, VASP relaxed 17 defect structures with PBEsol, and then, with r²SCAN, the best at each charge that the defect held. A relaxation stops, often at its first step in the second functional, once it is predicted to gain under 4 meV more in the first or 8 meV in the second, and that gain is counted. One that runs out of steps may have up to 50 meV left. The size correction (after Kumagai and Oba) uses a static permittivity of 6.2 to 10.6 by axis. Of three sites it is on the one that is lowest at a charge of −1, by 1.03 and 1.07 eV in PBEsol. Its other charges were started only there, and on another site its levels may differ. Of the nine sites that O has, only three were calculated.", "VASP then ran DD-RSH-CAM on five of the defect's structures and on the perfect cell, with the atoms held. Those are the states that were stable in r²SCAN or might become so, and the hybrid hasn't tested any other charge. The valence-band top is the perfect cell's highest level, moved by r²SCAN's step from its k-point to the true top, and the gap of 7.8 eV is DD-RSH-CAM's by our DFT code. These values leave out spin–orbit coupling, which narrows the ground state's gap by 0.43 eV. DD-RSH-CAM's share of exact exchange falls from 100% at short range to 35% at long range, which is the inverse of the crystal's electronic permittivity, and is half way between at 0.4 Å.", "As the Fermi level rises through the gap, the defect's charge goes from +3 to +2, then +1, then 0, then −1. (+3/+2) lies 0.77 eV above the valence-band top and 7.08 eV below the conduction-band bottom. (+2/+1) lies 2.06 eV above the valence-band top and 5.79 eV below the conduction-band bottom. (+1/0) lies 2.09 eV above the valence-band top and 5.76 eV below the conduction-band bottom. (0/−1) lies 2.88 eV above the valence-band top and 4.97 eV below the conduction-band bottom.", "Counting from the valence-band top, the study from r²SCAN's energies, in HSE06's gap of 5.9 eV, has (+3/+2) at 0.32 eV; (+2/+1) at 0.82 eV; (+1/0) at 0.92 eV; (0/−1) at 1.64 eV. That puts (+3/+2) 5.63 eV, (+2/+1) 5.13 eV, (+1/0) 5.03 eV and (0/−1) 4.31 eV below HSE06's conduction-band bottom.", "At a charge of −1, it has 2 B at 1.41 to 1.51 Å, where O had 2 B at 1.37 to 1.49 Å. At a charge of 0, with one unpaired electron and 71% of the atoms' spin on one N, it has 2 B at 1.47 to 1.53 Å, where O had 2 B at 1.37 to 1.49 Å. At a charge of +1, it has 2 B at 1.48 to 1.55 Å and 1 O at 1.57 Å, where O had 2 B at 1.37 to 1.49 Å, and one O atom has moved 0.9 Å towards the defect's site. At a charge of +2, with one unpaired electron and 88% of the atoms' spin on one N and one O, it has 1 O at 1.38 Å and 2 B at 1.51 Å, where O had 2 B at 1.37 to 1.49 Å, and lies 0.3 Å off the site, and one O atom has moved 1.1 Å towards the defect's site. At a charge of +3, it has 1 O at 1.29 Å and 2 B at 1.52 Å, where O had 2 B at 1.37 to 1.49 Å, and lies 0.5 Å off the site, and one O atom has moved 1.6 Å off its site.", "At a charge of +3, DD-RSH-CAM leaves a force of 2.7 eV/Å, net of any in the perfect cell, on an atom, so that state might gain up to some tenths of an eV by relaxing.", "The charge +1 is stable by only 0.01 eV, which is within this method's error, so it may not be stable at all. In the study in r²SCAN, the last hole at a charge of +3, +2 and +1 is bound hardly more deeply, if at all, than one that traps itself in the perfect crystal, which gains 1.08 eV with its self-interaction avoided. So it may belong or pass to the host, and those charges may not be stable. In our tests on nine oxides of Zn, Cd or main-group metals, DD-RSH-CAM's gap was always wider than the measured one, by 0.7 eV on average. So this gap may be too wide, and levels may lie nearer one edge or both than is given.", "The remaining notes are on the crystal's structure and ground state.", "The ground state's band edges weren't searched for again with spin–orbit coupling, so its gap with that may be too wide."]}, "run_times": {"this_property": ["Our DFT code, r²SCAN DFPT permittivity and Born charges with their ground state (64 atoms, 20 k-points, further k-points of its own for the field's response): 32 s on 16 vCPUs (AMD EPYC).", "Our DFT code, RPA@r²SCAN dielectric matrix at one q-point with its ground state (64 atoms, 2 k-points, 2,956 empty bands, 100 eV screening cutoff): 5.5 min on 16 vCPUs (AMD EPYC).", "Our DFT code, DD-RSH-CAM single point (64 atoms, 8 k-points): 2.7 min on 32 vCPUs (AMD EPYC).", "Our DFT code, DD-RSH-CAM's screened stand-in single point with band energies (64 atoms, 8 k-points, bands at 1 k-point): 3.6 min on 32 vCPUs (AMD EPYC).", "Our DFT code, r²SCAN single point (64 atoms, 20 k-points): 11 s on 16 vCPUs (AMD EPYC).", "Our DFT code, HSE06 single point with band energies (64 atoms, 8 k-points, bands at 1 k-point): 4.0 min on 32 vCPUs (AMD EPYC).", "Our DFT code, r²SCAN single point with band energies (64 atoms, 45 k-points, bands at 4 k-points): 17 s on 16 vCPUs (AMD EPYC).", "Our DFT code, r²SCAN DFPT Γ-point phonons, permittivity and Born charges with their ground state (64 atoms, 20 k-points, further k-points of its own for the field's response): 5.8 min on 16 vCPUs (AMD EPYC).", "pydefect, finite-size charge corrections, 23 runs: 2 to 4 s each on 4 vCPUs, summing to 71 s.", "Its runs, timed or not, include those on the perfect crystal, and the semilocal search for the defect's structures."]}}